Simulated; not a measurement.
{"material": "5 layers of MoS₂, stacked as AbA BcB CaC AbA CaC", "series": ["5 layers of MoS₂: the stacking changes"], "method": "Plane-wave PAW DFT in VASP, with static nuclei and a dipole correction, for a free-standing stack. It's relaxed in r²SCAN+rVV10 at 380 eV and 12×12 k-points, and again in each of rev-vdW-DF2, optB86b-vdW and LDA, on that method's own lattice. The lattice is the lone layer's. HSE06-D3(BJ) gives single points on the r²SCAN+rVV10 structures, at 350 eV and 6×6 k-points. Levels are generalised Kohn–Sham ones, on the mesh and the lines of symmetry, or for HSE06 on its mesh and at the main method's edges and valleys. Spin–orbit coupling is left out unless it's named, and starts with spin were tried in r²SCAN+rVV10. Each layer's type of structure is assumed, and it may never have been made in that form. The stacking is chosen, and keeps its threefold symmetry. It needn't be the lowest. The FFT grids are set by hand, so that compared runs share them, and VASP warns wherever one is under its accurate size.", "definitions": "A stacking's letters are its planes' sites from the bottom, with capitals for the anions and a space between layers. Two layers are parallel if the sites run the same way from the first plane of each to its second. The binding energy is against the layers alone on the same lattice, per area of one interface, and a spacing is between the facing planes of atoms. The potential's step is the electrostatic potential in the vacuum above less that below, and so is positive where the dipole points up. An electron's vacuum level is that much higher below than above. The polarisation is the dipole per area, which is ε₀ times the step. The moved electrons are those that cross the middle of a gap as the layers are put together.", "known_errors": ["Against measurements, r²SCAN+rVV10's mean absolute error, as a share of their mean, is 16% for the steps of BN's and four dichalcogenides' parallel stacks of 2 to 6 layers (chiefly Wang et al., arXiv:2108.07659, and Cao et al., arXiv:2407.20303; 14 values, mostly too low; 18% in changes between like cases, with 13 of 16 the right way; mark met); 0.3% for hexagonal layers' lattice constants, against their bulk crystals' (11 values, mostly too high; 2.2% in changes between like cases, with 53 of 53 the right way; mark met); 1.6% for the distances between layers' middles, against their bulk crystals' (13 values, mostly too high; 3.4% in changes between like cases, with 67 of 67 the right way; mark met). The marks are our own, and were set beforehand.", "r²SCAN+rVV10's steps are 10% off measured ones in bilayers and 20% in thicker stacks, for BN and dichalcogenides. It puts MoS₂'s above those of WS₂, MoSe₂ and WSe₂, where the one study of all four puts it lowest.", "The LDA has no long-range dispersion. Its binding energies in an early sample of bilayers differ from r²SCAN+rVV10's by 34% (144 cases, mostly below, and 50% at worst).", "Band edges and gaps weren't checked against measurements. These methods' gaps, HSE06's included, are usually under a free layer's quasiparticle gap."], "layers": [{"layer": "MoS₂", "structure": "trigonal prismatic (H)", "r²SCAN+rVV10": {"own_lattice_constant_A": 3.171, "strain_percent": 0.0, "size_of_its_own_step_V": 0.0}}], "each_layer_against_the_one_below": ["parallel", "parallel", "parallel", "parallel"], "lattice_constant_A": {"r²SCAN+rVV10": 3.171, "rev-vdW-DF2": 3.163, "optB86b-vdW": 3.161, "LDA": 3.12}, "binding_energy_meV_per_A2": {"r²SCAN+rVV10": 22.13, "LDA": 12.6}, "spacings_from_the_bottom_A": {"r²SCAN+rVV10": [3.101, 3.093, 3.093, 3.101], "rev-vdW-DF2": [3.018, 3.017, 3.017, 3.018], "optB86b-vdW": [3.035, 3.034, 3.035, 3.036], "LDA": [2.889, 2.898, 2.898, 2.889]}, "potential's_step_mV": {"r²SCAN+rVV10": -112.8, "rev-vdW-DF2": -126.2, "optB86b-vdW": -119.2, "LDA": -165.0, "HSE06-D3(BJ)": -103.3}, "methods_agree_on_its_sign": "yes", "polarisation_pC_per_m": {"r²SCAN+rVV10": -0.999, "rev-vdW-DF2": -1.117, "optB86b-vdW": -1.055, "LDA": -1.461, "HSE06-D3(BJ)": -0.915}, "rise_of_the_mean_potential_at_the_atoms_from_each_layer_to_the_next_mV": {"r²SCAN+rVV10": [-46.9, -56.1, -55.5, 45.7], "rev-vdW-DF2": [-52.9, -63.0, -61.5, 51.1], "rev-vdW-DF2 with spin–orbit coupling": [-52.8, -63.0, -61.4, 51.1], "optB86b-vdW": [-50.4, -59.5, -58.0, 48.7], "LDA": [-68.8, -82.8, -79.9, 66.4], "HSE06": [-43.3, -51.4, -50.8, 42.3]}, "electrons_moved_up_across_each_gap_1e12_per_cm2": {"r²SCAN+rVV10": [1.68, 1.77, 1.78, -1.69]}, "gap_eV": {"r²SCAN+rVV10": 1.012, "rev-vdW-DF2": 0.911, "rev-vdW-DF2 with spin–orbit coupling": 0.883, "optB86b-vdW": 0.946, "LDA": 0.757, "HSE06": 1.429}, "valence_and_conduction_edges_against_the_vacuum_above_eV": {"r²SCAN+rVV10": [-5.507, -4.495], "rev-vdW-DF2": [-5.514, -4.602], "rev-vdW-DF2 with spin–orbit coupling": [-5.511, -4.628], "optB86b-vdW": [-5.487, -4.541], "LDA": [-5.394, -4.637], "HSE06": [-5.747, -4.317]}, "their_places": {"r²SCAN+rVV10": ["Γ, with 1%, 12%, 36%, 41% and 10% on the layers from the bottom", "K, with 100%, 0%, 0%, 0% and 0% on the layers from the bottom"], "rev-vdW-DF2 with spin–orbit coupling": ["Γ, with 1%, 10%, 34%, 44% and 11% on the layers from the bottom", "0.56 of the way from Γ to K, with 30%, 39%, 22%, 7% and 2% on the layers from the bottom"], "HSE06": ["Γ, with 2%, 13%, 36%, 40% and 10% on the layers from the bottom", "K, with 100%, 0%, 0%, 0% and 0% on the layers from the bottom"]}, "r²SCAN+rVV10_structure": {"cell_A": [[2.7463, -1.5856, 0.0], [2.7463, 1.5856, 0.0], [0.0, 0.0, 43.0]], "fractional_positions": {"S": "0.0000 0.0000 0.1747; 0.0000 0.0000 0.2472; 0.3333 0.3333 0.3194; 0.3333 0.3333 0.3918; 0.6667 0.6667 0.4638; 0.6667 0.6667 0.5362; 0.0000 0.0000 0.6082; 0.0000 0.0000 0.6806; 0.6667 0.6667 0.7528; 0.6667 0.6667 0.8253", "Mo": "0.3333 0.3333 0.2110; 0.6667 0.6667 0.3556; 0.0000 0.0000 0.5000; 0.3333 0.3333 0.6444; 0.0000 0.0000 0.7890"}}, "run_times": ["r²SCAN+rVV10 relaxation in VASP, 3 runs (3 atoms): 91 to 119 s each on 8 vCPUs (AMD EPYC).", "r²SCAN+rVV10 relaxation in VASP (15 atoms): 886 s on 16 vCPUs (AMD EPYC).", "r²SCAN+rVV10 single point and bands in VASP (15 atoms): 396 s on 32 vCPUs (AMD EPYC).", "rev-vdW-DF2 relaxation in VASP, 3 runs (3 to 15 atoms): 71 to 569 s each on 8 vCPUs (AMD EPYC).", "rev-vdW-DF2 single point and bands in VASP (15 atoms): 214 s on 16 vCPUs (AMD EPYC).", "rev-vdW-DF2 single point and bands with spin–orbit coupling in VASP (15 atoms): 851 s on 32 vCPUs (AMD EPYC).", "optB86b-vdW relaxation in VASP, 3 runs (3 to 15 atoms): 59 to 508 s each on 8 vCPUs (AMD EPYC).", "optB86b-vdW single point and bands in VASP (15 atoms): 417 s on 16 vCPUs (AMD EPYC).", "LDA relaxation in VASP, 3 runs (3 to 15 atoms): 29 to 890 s each on 8 vCPUs (AMD EPYC).", "LDA single point and bands in VASP (15 atoms): 210 s on 16 vCPUs (AMD EPYC).", "r²SCAN+rVV10 single points with spin in VASP (15 atoms): 1,623 s on 16 vCPUs (AMD EPYC).", "r²SCAN+rVV10 single points of the layers, together and alone, in VASP (15 atoms): 686 s on 16 vCPUs (AMD EPYC).", "HSE06-D3(BJ) single point in VASP (15 atoms): 1,368 s on 32 vCPUs (AMD EPYC)."]}